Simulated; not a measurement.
{"formula": "La3MgZn", "space_group": "Cmcm", "property": "orbital make-up of the electronic states", "method": {"name": "r²SCAN, with Löwdin's projections of the states", "program": "our DFT code", "known_error": "In our tests on 61 crystals, our DFT code and VASP agreed within 0.05 eV on a centre and 1 point on a share nine times in ten, but another choice of orbitals often changes a share by 10 to 60% of itself, and typically moves a centre by 0.1 eV, or by 0.3 for an early metal's d and 0.7 for a metal's p."}, "notes": ["Our DFT code projects the states on free atoms' orbitals, made orthogonal by Löwdin's method, and our own script averages over energy, so counts and shares are approximate.", "A shell's centre is the mean energy of the middle 80% of its filled states, over all its element's atoms, and its marks are the means around their 10% and 90% points. Its count includes its share of the bonds, so a formally empty shell has one too.", "In our tests against measurement (in arXiv:1505.05245 and arXiv:2007.11150), r²SCAN put the d states of Zn and Cd 1.6 to 3.2 eV too high.", "Energies are from the Fermi level, and states are counted down to −12 eV, or −17 for La 5d and Zn 3d. A shell may have gaps between its marks, so its centre is a mean and needn't be a level. Weight in a distant band can pull a mark far out, and the centre too.", "Densities of states are of both spins, and are converged to about 5%, except beside narrow peaks and in dips. Those at the Fermi level are averaged over about 0.1 eV, so beside a steep edge they take in its tail.", "The rest of the states lies in shells that aren't named, such as most elements' outer s, or in no orbital, as between the atoms. Most metals' empty p shells aren't projected on, so their neighbours' counts and shares take in part of that weight.", "The d shell of La is wide enough to take in part of the neighbours' states, so its weight in the filled states and at the Fermi level can be too high.", "The f shell of La is empty in the free atom, so its count is mixed in from other states, and its weight in the filled states and at the Fermi level depends much on the projection."], "caution": "The crystal's structure or ground state is in some doubt; see the notes after the results.", "structure": {"cell": {"a": 5.527, "b": 20.125, "c": 5.525}, "sites": [["La", "4c", 0, 0.0644, 0.25], ["La", "4c", 0, 0.2498, 0.25], ["La", "4c", 0, 0.4343, 0.25], ["Mg", "4c", 0, 0.8442, 0.25], ["Zn", "4c", 0, 0.6569, 0.25]], "relaxed_in": "r²SCAN", "starting_structure": "a calculated one from the Alexandria database"}, "values": {"filled_shells": {"La 5d": {"electrons_per_atom": 2.6, "centre_eV": -1.13, "lower_mark_eV": -3.2, "upper_mark_eV": -0.2}, "La 4f": {"electrons_per_atom": 0.1, "centre_eV": -0.69, "lower_mark_eV": -2.2, "upper_mark_eV": -0.1}, "Zn 3d": {"electrons_per_atom": 10.0, "centre_eV": -6.97, "lower_mark_eV": -7.0, "upper_mark_eV": -6.9}}, "states_at_the_fermi_level_per_eV_per_atom": 0.82, "mean_states_per_eV_per_atom_in_ranges_from_the_fermi_level": {"−1.5 to 0 eV": 1.01, "−0.3 to 0 eV": 0.95, "0 to 0.3 eV": 0.94, "0 to 1.5 eV": 1.25}, "shares_at_the_fermi_level_percent": {"La 5d": 75, "La 4f": 8, "the rest": 17}, "states_at_the_fermi_level_per_eV_per_atom_of_its_element": {"La 5d": 1.01, "La 4f": 0.11, "Zn 3d": 0.011}}, "ground_state": {"method": "r²SCAN", "program": "our DFT code", "energy_above_hull_meV_per_atom": 44, "magnetic_order": "antiferromagnetic", "kind_of_order_is_decided_in_this_method": false}, "notes_on_the_results": {"notes": ["Within 1.5 eV of the Fermi level the density of states, per eV and atom and averaged over about 0.1 eV, is highest (2.36) at the upper end of that range. Within 1.5 eV of the Fermi level it is lowest (0.80) at the lower end of that range.", "The remaining notes are on the crystal's structure and ground state.", "The magnetic order is undecided, since the lowest states are too close to rank with confidence. DFT often gives a metal weak moments that the real one lacks, so this one's may not be real."]}, "run_times": {"this_property": ["Our DFT code, r²SCAN single point with density of states (20 atoms, 147 k-points, 576-point k-mesh for the density of states, spin-polarised): 15 min on 16 vCPUs (AMD EPYC)."]}}